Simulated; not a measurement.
{"formula": "Ba2TeS4", "space_group": "P2_1/m", "property": "refractive index and optical absorption", "method": {"name": "r²SCAN+rVV10 by independent particles, moved to HSE06's gap, without excitons, local fields, phonons or spin–orbit coupling", "program": "dft", "known_error": "In our tests on 54 crystals with direct gaps over 1.2 eV, it missed the refractive index measured below the gap by 3% on average, while Abbe numbers were about a quarter too high, and absorption near the edge was often only half the measured."}, "notes": ["Local fields, which are strong in a molecule or a molecular ion, would lower the index most along its bonds, and can halve the birefringence. If p, d or f levels of Te form a band edge, spin–orbit coupling mixes them, which can brighten a weak or forbidden transition, though not one that parity forbids, and can shrink the spread between polarisations.", "The onsets share the error of HSE06's gap. In our tests on 150 semiconductors to which it gave 1 to 4 eV, HSE06 missed the measured gap by 0.3 eV on average, and was up to about 1 eV too narrow in ionic ones.", "Coordinates of k are in the reciprocal axes of the conventional cell.", "The remaining notes are on the crystal's structure and ground state.", "The gap in r²SCAN+rVV10 is typically 20 to 30% too narrow, by our tests."], "values": {"refractive_index_at_long_wavelengths": 2.54, "electronic_permittivity": 6.43, "refractive_index_at_589_nm": 2.86, "refractive_index_at_589_nm_by_polarisation": {"at 33° from a": 2.56, "along b": 2.69, "at 52° from c": 3.27}, "birefringence_at_long_wavelengths": 0.43, "birefringence_at_589_nm": 0.715, "abbe_number": null, "onset_of_direct_absorption_at_1_per_μm_eV": 2.35, "onset_above_band_gap_eV": 0.14, "onset_of_direct_absorption_at_10_per_μm_eV": 2.6, "direct_absorption_at_589_nm_per_μm": 0, "efficiency_of_an_ideal_solar_cell_0.5_μm_thick_by_direct_absorption_percent": 14.9}, "structure": {"cell": {"a": 7.162, "b": 6.627, "c": 8.965, "beta": 108.8}, "sites": [["Ba", "2e", 0.096, 0.25, 0.4153], ["Ba", "2e", 0.727, 0.25, 0.9377], ["Te", "2e", 0.5358, 0.25, 0.3425], ["S", "2e", 0.1999, 0.25, 0.0945], ["S", "2e", 0.8107, 0.25, 0.6142], ["S", "4f", 0.3143, 0.0132, 0.7531]], "relaxed_in": "r²SCAN+rVV10", "starting_structure": "a calculated one from the Alexandria database"}, "ground_state": {"method": "r²SCAN+rVV10", "program": "dft", "energy_above_hull_meV_per_atom": 59, "magnetic_order": "none"}, "notes_on_the_results": {"notes": ["Every transition is moved up by 0.48 eV, which makes the least direct gap 2.21 eV, as in HSE06. That is also its band gap.", "The transition across r²SCAN+rVV10's least direct gap, at the zone-boundary point k = (0, 0, 0.5), is forbidden or nearly so: its Kane energy 2|p|²/m is under 0.01 eV. The first transition at that point whose mean Kane energy is 1 eV or more lies 0.68 eV higher.", "Some polarisation reaches 1 per μm at 2.32 eV, and at 2.56 eV all of them do, a spread of 0.24 eV. The first polarisation lies at 44° from c and the last along b, 90° apart.", "Up to 9 eV, the mean ε₂, smoothed by 0.1 eV, has peaks of 8.3 at 3.7 eV and 7.9 at 6.7 eV.", "The mean index rises by 0.4700 from 656 to 486 nm, for an Abbe number of 4.0, which doesn't count, since the crystal absorbs at or near those wavelengths.", "Sunlight (AM1.5G) offers 10.5 mA/cm² above the band gap of 2.21 eV, of which a film 500 nm thick on a mirror, with no reflection at its front, absorbs 8.5. With only the radiative loss of a perfect absorber with that gap, a film's efficiency would be 14.9%."]}, "run_times": {"this_property": ["HSE06 single point with band energies (14 atoms, 24 k-points, bands at 6 k-points): 21 s on 16 vCPUs (AMD EPYC).", "r²SCAN+rVV10 single point with independent-particle optics (14 atoms, 48 k-points, 152 bands, k·p interpolation between the k-points): 99 s on 4 vCPUs (AMD EPYC).", "r²SCAN+rVV10 single point with independent-particle optics (14 atoms, 48 k-points, 1 k-point for the optics, 47 empty bands): 46 s on 4 vCPUs (AMD EPYC).", "Together these used 15 vCPU-minutes."]}}